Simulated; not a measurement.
{"formula": "LiGaBr4", "space_group": "P2_1/c", "property": "lattice thermal conductivity", "of": {"temperature_K": 300}, "method": {"name": "the phonons' Boltzmann equation with three-phonon, four-phonon and isotope scattering, and wave-like tunnelling between branches, on forces from r²SCAN+rVV10", "program": "The DFT code, phono3py 4.13 and FourPhonon 1.3, with our own scripts for the force constants", "known_error": "In our tests near 300 K, some in PBEsol, crystals that were too anharmonic for this method or had imaginary modes came out at 0.3 to 4 times the measured value."}, "notes": ["The crystal is taken as perfectly ordered, and any mixing of its elements on one kind of site, as in a solid solution, would usually lower the conductivity, and greatly if their masses differ widely.", "An element's sites are numbered in the order in which the structure lists them.", "Wavevectors q are in the reciprocal axes of the conventional cell.", "The remaining notes are on the crystal's structure and ground state.", "The gap of a halide in r²SCAN+rVV10 is typically 25 to 35% too narrow, by our tests."], "caution": "Some of these results are doubtful; see the notes after them.", "structure": {"cell": {"a": 7.38, "b": 6.736, "c": 13.48, "beta": 92.85}, "sites": [["Li", "4e", 0.1482, 0.0088, 0.3733], ["Ga", "4e", 0.2984, 0.1772, 0.5998], ["Br", "4e", 0.0632, 0.1745, 0.187], ["Br", "4e", 0.1892, 0.6474, 0.067], ["Br", "4e", 0.3122, 0.1726, 0.945], ["Br", "4e", 0.4315, 0.6867, 0.8052]], "relaxed_in": "r²SCAN+rVV10", "starting_structure": "a calculated one from the Materials Project"}, "values": {"conductivity_W_per_m_K": null}, "ground_state": {"method": "r²SCAN+rVV10", "program": "dft", "energy_above_hull_meV_per_atom": 0, "magnetic_order": "none"}, "notes_on_the_results": {"notes": ["The conductivity isn't settled, since at 300 K the calculated widths of its phonons are on average 11.3% of their frequencies, and we trust this perturbation theory only up to 8%. Without four-phonon scattering, whose calculated rates are unsure once they are so high, the mean width would be 7.3%. The fitted force constants give no imaginary phonon.", "The solution itself came to 0.47 W/(m K), as a mean over directions. That and the figures below may be far off, and count as no values. In our tests, crystals that were too anharmonic mostly came out at 0.4 to 0.9 times their measured conductivities, but CuI at 4 times. The force constants were fitted to the forces in 70 randomly displaced supercells, with Born charges found by perturbation theory with r²SCAN.", "By direction, the solution came to 0.59 W/(m K) along a, 0.37 along b and 0.45 along c.", "The heat capacity is 1.41 MJ/(m³ K). In displacements as large as classical thermal motion's, the cubic forces are 22% of the harmonic ones. The strongest bonds set that figure, which says little of a loosely held atom. Over all the modes, most of which carry little heat, the phonons' widths are on average 11.3% of their frequencies, and would be 7.3% without four-phonon scattering. Four-phonon collisions make 16% of the scattering of those that carry the heat.", "Half of the heat is carried by phonons below 23 cm⁻¹, and nine tenths below 44, in a spectrum that reaches 313 and whose widest gap runs from 117 to 156. Half is carried by free paths of over 9.9 nm, in modes that hold 0.75% of the heat capacity. Half is carried by phonons that are faster than 1.3 km/s, and half by those that live longer than 6.8 ps. These medians follow whichever modes still carry the heat, so more scattering can raise them.", "By frequency, in steps of 10 cm⁻¹ from zero, the shares of the heat are 7, 31, 33, 17, 4, 2 and 1%, with 5% above 70. By branch, counted from the lowest at each wavevector, the first 6 carry 22, 24, 25, 6, 8 and 2%, and the other 66 together 13%.", "These are the 8 modes with the largest shares of the heat on this mesh of 315 wavevectors, each with its number of equivalent wavevectors, its frequency, speed and lifetime, and their joint share: branch 3 at q = (1/7, 0, 0), ×2, 19 cm⁻¹, 2.9 km/s, 14 ps, 3.3%; branch 3 at q = (0, 0, 1/5), ×2, 13 cm⁻¹, 2.5 km/s, 23 ps, 2.9%; branch 3 at q = (1/7, 1/9, 0), ×4, 22 cm⁻¹, 2.5 km/s, 9.6 ps, 2.8%; branch 3 at q = (0, 1/9, 0), ×2, 12 cm⁻¹, 2.2 km/s, 20 ps, 2.2%; branch 3 at q = (0, 1/9, 1/5), ×4, 18 cm⁻¹, 2.3 km/s, 9.2 ps, 1.9%; branch 3 at q = (1/7, 1/9, 1/5), ×4, 26 cm⁻¹, 2.4 km/s, 7.8 ps, 1.7%; branch 2 at q = (0, 1/9, 1/5), ×4, 11 cm⁻¹, 1.5 km/s, 20 ps, 1.7%; branch 2 at q = (0, 0, 1/5), ×2, 8 cm⁻¹, 1.6 km/s, 34 ps, 1.6%. The modes nearest Γ also stand for the longer waves that the mesh misses, so their shares, and those of the lowest frequencies, depend on the mesh. The four-phonon rates are sampled at random, so the lifetime and share of a mode that is scattered mostly that way can be far off.", "It would be 14% higher without four-phonon scattering, the same with one isotope of each element, and the same by relaxation times. Tunnelling between modes gives 37% of it, or 0.17 W/(m K), which is left out of the shares of the heat above. Our own correction for the longest sound waves, which phono3py's mesh samples poorly, gives 9% of the conductivity. In grains of 100 nm, whose walls scatter every phonon, it is 0.43 W/(m K), or 91% as much. That includes 0.17 W/(m K) of tunnelling, which was calculated again with the walls' scattering added to the modes' widths. Of the heat in those grains, tunnelling aside, half is carried below 25 cm⁻¹ and nine tenths below 48, and the lowest three branches carry 68%. With tunnelling, the conductivity within such a grain is 0.54 W/(m K) along a, 0.34 along b and 0.41 along c. Tunnelling isn't calculated again for the mean values without four-phonon scattering and with one isotope of each element, but is held at 0.17 W/(m K).", "By the fitted force constants, the lowest optical mode at Γ is 28 cm⁻¹, with 93% of its kinetic energy on Br (43% on Br1 and 21% on Br3); and the lowest mode of the waves that double the cell, at q = (0, 0, 1/2), is 18 cm⁻¹, moving the atoms mostly along b, with 82% of its kinetic energy on Br (24% on Br1 and 20% on Br3) and 17% on Ga. Under 40 cm⁻¹ the fit can be off by tens of cm⁻¹, and can hide a weak instability. A mode can be low because its atoms are heavy, so these shares needn't show which atom is held most loosely.", "At 300 K its phonons are strongly damped. Heat then also shifts their frequencies, which is left out, and can change the value by a third or more.", "A separate calculation of its harmonic spectrum, by frozen waves, found no imaginary mode at its own wavevectors."]}, "run_times": {"this_property": ["Drawing of randomly displaced supercells: 2 s on 4 vCPUs (AMD EPYC).", "r²SCAN+rVV10 single point, 74 runs: from 5 s (72 atoms, 2 k-points) to 34 s (120 atoms, 6 k-points) on 16 vCPUs, summing to 16 min.", "r²SCAN DFPT permittivity and Born charges with their ground state (24 atoms, 18 k-points, further k-points of its own for the field's response): 22 s on 16 vCPUs (AMD EPYC).", "phono3py and FourPhonon, phonon Boltzmann transport with three-phonon scattering and randomly sampled four-phonon processes, after a fit of force constants to given forces (24 atoms, 315 three-phonon q-points): 7.9 min on 16 vCPUs (Intel Xeon).", "Together these used 6.4 vCPU-hours."]}}